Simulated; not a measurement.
{"formula": "YScO3", "space_group": "P6_3cm", "property": "point defect", "of": {"defect": "interstitial H"}, "method": {"name": "HSE06 supercell at one k-point, with the atoms held where r²SCAN left them after a search in PBEsol, and corrected for its size", "program": "VASP 6.6.1, with our DFT code for the band gap and the permittivities, and pydefect 0.10.1 for the correction", "known_error": "Hydrogen's levels were 0.09 eV from measured ones on average in eight semiconductors, though in wide gaps it came out deep where a shallow state is also seen."}, "notes": ["Charges from +1 to −1 were calculated, in a supercell of 90 atoms whose images lie 10.7 Å apart. There, at one mean-value k-point, away from Γ, VASP relaxed eleven defect structures with PBEsol, and then, with r²SCAN, the best at each charge that the defect held. A relaxation stops, often at its first step in the second functional, once it is predicted to gain under 4 meV more in the first or 8 meV in the second, and that gain is counted. One that runs out of steps may have up to 50 meV left. The size correction (after Kumagai and Oba) uses a static permittivity of 13.2 to 19.0 by axis.", "Only its likeliest places were calculated, so a lower one may have been missed. Only the nearest neighbours are listed, so longer bonds may be left out.", "The remaining notes are on the crystal's structure and ground state.", "The gap in r²SCAN is typically 20 to 30% too narrow, by our tests."], "caution": "Some of these results are doubtful; see the notes after them.", "structure": {"cell": {"a": 6.168, "c": 12.178}, "sites": [["Y", "2a", 0, 0, 0], ["Y", "4b", "1/3", "2/3", 0.0382], ["Sc", "6c", 0.3337, 0, 0.2726], ["O", "2a", 0, 0, 0.2979], ["O", "4b", "1/3", "2/3", 0.2532], ["O", "6c", 0.3081, 0, 0.105], ["O", "6c", 0.3588, 0, 0.4392]], "relaxed_in": "r²SCAN", "starting_structure": "a calculated one from the Materials Project"}, "values": {"host_band_gap_eV": 4.88, "stable_charges": null, "transition_levels": [{"charges": "+1/-1", "above_valence_band_eV": null, "below_conduction_band_eV": null}]}, "ground_state": {"method": "r²SCAN", "program": "our DFT code", "energy_above_hull_meV_per_atom": 24, "magnetic_order": "none"}, "notes_on_the_results": {"notes": ["VASP then ran HSE06 on two of the defect's structures and on the perfect cell, with the atoms held. Those are the states that were stable in r²SCAN or might become so, and the hybrid hasn't tested any other charge. The valence-band top is the perfect cell's highest level, moved by r²SCAN's step from its k-point to the true top, and the gap of 4.9 eV is HSE06's by our DFT code.", "As the Fermi level rises through the gap, the defect's charge seems to go from +1 to −1. (+1/−1) isn't settled: at a charge of 0, the search for a trapped electron found only one that has at most a quarter of its orbital on any one atom, and whose depth this method can't give. Such a carrier can still be a small polaron that one atom shares with its neighbours. By r²SCAN or r²SCAN+rVV10, with the self-interaction taken out, most that we examined had over two thirds of their orbital on seven atoms. Whatever that state's energy, the charges +1 and −1 cross 3.20 eV above the valence-band top and 1.67 eV below the conduction-band bottom, so the donor level is at least that deep. The charge of −1 may not be stable at all, since the state at a charge of 0 may lie lower.", "Counting from the valence-band top, the study from r²SCAN's energies, in the same gap, has (+1/−1) unsettled at 3.08 eV.", "At a charge of +1, it has 1 O at 0.97 Å. At a charge of −1, it has 3 Sc at 1.94 Å and 3 O at 2.22 to 2.26 Å.", "HSE06 often makes so wide a gap too narrow, by a few tenths of an eV or, in the widest, by over 2 eV, so levels may lie further from one edge or both than is given, and one just inside the true gap may be missed.", "The remaining notes are on the crystal's structure and ground state.", "Another structure of this formula, one from the Materials Project in space group Pnma, lies 9 meV per atom below the crystal."]}, "run_times": {"this_property": ["Our DFT code, r²SCAN single point (30 atoms, 32 k-points): 16 s on 4 vCPUs (AMD EPYC).", "Our DFT code, HSE06 single point with band energies (30 atoms, 18 k-points, bands at 1 k-point): 80 s on 16 vCPUs (AMD EPYC).", "Our DFT code, r²SCAN single point with band energies (30 atoms, 75 k-points, bands at 4 k-points): 20 s on 4 vCPUs (AMD EPYC).", "Our DFT code, r²SCAN DFPT Γ-point phonons, permittivity and Born charges with their ground state (30 atoms, 32 k-points, further k-points of its own for the field's response): 98 s on 16 vCPUs (AMD EPYC).", "pydefect, finite-size charge corrections, 17 runs: 2 to 3 s each on 4 vCPUs, summing to 44 s.", "Its runs, timed or not, include those on the perfect crystal, and the semilocal search for the defect's structures."]}}